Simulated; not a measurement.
{"formula": "K2Tl2SnBr6", "space_group": "C2/m", "property": "Bader charges", "method": {"name": "r²SCAN+rVV10, with Bader's analysis of the density", "program": "our DFT code", "known_error": "In our tests on over 100 crystals, our DFT code's and VASP's mean charges of an element differed by 0.01 e in the median, and by about 0.3 e at most, in perchlorates, where our DFT code's match a calculation with all the electrons."}, "notes": ["A Bader charge is not an oxidation state: in a salt it's usually smaller, and in an alloy it also counts how the atoms share the space.", "Our own script averages the atoms' charges, and gives any maximum of the density on a bond between two like atoms of a non-metal or metalloid to those atoms.", "The values leave out spin–orbit coupling.", "The remaining notes are on the crystal's structure and ground state.", "Without spin–orbit coupling, the gap in r²SCAN+rVV10 of a halide of Tl or Pb is typically about 10% too narrow.", "With spin–orbit coupling a gap in r²SCAN+rVV10 is usually too narrow, so it needn't be nearer the real one than the gap without."], "structure": {"cell": {"a": 8.124, "b": 13.431, "c": 7.854, "beta": 109.47}, "sites": [["K", "4g", 0, 0.3386, 0], ["Tl", "4h", 0, 0.1789, 0.5], ["Sn", "2a", 0, 0, 0], ["Br", "4i", 0.2212, 0, 0.7608], ["Br", "8j", 0.2319, 0.1564, 0.2286]], "relaxed_in": "r²SCAN+rVV10", "starting_structure": "a calculated one from the Alexandria database"}, "values": {"mean_charges_e": {"K": 0.84, "Tl": 0.68, "Sn": 1.19, "Br": -0.7}, "mean_basin_volumes_Å3": {"K": 21.7, "Tl": 33.3, "Sn": 23.7, "Br": 42.1}}, "ground_state": {"method": "r²SCAN+rVV10", "program": "our DFT code", "energy_above_hull_meV_per_atom": 42, "magnetic_order": "none"}, "notes_on_the_results": {"notes": ["The basins leave out 4% of the cell, where the density is under 0.001 electrons per bohr³."]}, "run_times": {"this_property": ["Our DFT code, r²SCAN+rVV10 single point with Bader charges (11 atoms, 96 k-points): 16 s on 16 vCPUs (Intel Xeon)."]}}